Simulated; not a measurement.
{"formula": "CaTiO3", "space_group": "Pnma", "property": "barrier to an ion's migration", "of": {"ion": "O", "charge": -2, "mechanism": "vacancy", "path": "the easiest that leads in all three directions"}, "method": {"name": "r²SCAN in a supercell, on paths from nudged elastic bands in the learned potential PET-MAD", "program": "The DFT code, with UPET 0.3.1 and ASE 3.30 for the paths", "known_error": "For doubly charged ions in crystals without moments we have compared only four barriers with measurements, which plain r²SCAN missed by 0.1 to 0.3 eV, three of them too low."}, "notes": ["The barrier is the least energy, above the lowest form of one isolated vacancy, at which the hops that were found join into one network in three directions. The energy to make the vacancy, its binding to other defects, and zero-point motion are left out.", "The supercell has 80 atoms and repeats every 10.7 Å, with the crystal's lattice held. The vacancy is made by removing O²⁻, against a uniform background charge, so no polaron goes with it.", "The potential's own values come from structures that the learned potential PET-MAD relaxed and DFT didn't. The potential was trained on r²SCAN, and has no notion of charge.", "The limiting hop is that of DFT's path, and needn't be the one that sets the potential's own barrier.", "An element's sites are numbered in the order in which the structure lists them.", "Fixed settings of the search for hops, unless a run says otherwise: BFGS relaxes the defect's forms to 0.015 eV/Å or for 150 steps, whichever comes first. A band starts with 5 to 9 images between its ends, and has springs of 1 eV/Å² and the improved tangent. FIRE moves it to 0.3 eV/Å or for 25 steps, and then, with its top image climbing and looser limits for the others, to 0.04 eV/Å or for 80 steps. A band that passes a resting place is split there. A top image that hasn't settled is then moved on its own, by BFGS. A hop is given up if its ends relax to other places, if over 0.12 eV/Å is left on its top image, or if an atom jumps over 2.2 Å between images. In a larger cell BFGS relaxes each form and saddle to 0.01 eV/Å or for 110 steps, with a saddle kept from moving along its band. Any band still running 120 minutes into the search is stopped, and so is any relaxation at 180 minutes.", "Fixed settings of DFT's correction of a hop: it takes up to 10 quasi-Newton steps, which start from the potential's force constants and move no atom over 0.2 Å. They end once the next is predicted to change the energy by under 0.02 eV, or 0.06 after the last that is allowed, and that change is added. A saddle whose first forces reach 0.15 eV/Å (rms) is also tested by a step off it.", "The remaining notes are on the crystal's structure and ground state.", "The gap in r²SCAN is typically 20 to 30% too narrow, by our tests."], "caution": "Some of these results are doubtful; see the notes after them.", "values": {"barrier_in_all_three_directions_eV": 0.42, "hops_calculated_in_DFT": [{"between": "O2 and O1", "length_Å": 2.78, "saddle_above_the_lowest_form_eV": 0.4}, {"between": "O2 and O2", "length_Å": 2.76, "direction": "in the ac plane", "saddle_above_the_lowest_form_eV": 0.4}, {"between": "O2 and O1", "length_Å": 2.75, "direction": "along ⟨221⟩", "saddle_above_the_lowest_form_eV": 0.42}], "energy_above_the_lowest_form_eV": {"O2": 0.0, "O1": 0.01}, "neighbours_of_the_moving_ion": {"at_the_limiting_saddle": "1 Ti at 1.78 Å and 2 Ca at 2.26 to 2.30 Å", "nearest_other_atom_there": "O at 2.67 Å", "nearest_Ti_there_had_they_not_moved": "1.64 Å", "nearest_Ti_when_it_is_on_its_lattice_site": "2 at 1.95 Å"}, "by_the_learned_potential_alone": {"barrier_in_all_three_directions_without_size_correction_eV": 0.53, "energies_along_the_limiting_hop_without_size_correction_eV": [0.0, 0.13, 0.39, 0.52, 0.35, 0.15, 0.01], "limiting_hop_bows_by_Å": 0.2}}, "structure": {"cell": {"a": 5.451, "b": 7.624, "c": 5.362}, "sites": [["Ca", "4c", 0.0419, 0.25, 0.4912], ["Ti", "4a", 0, 0, 0], ["O", "4c", 0.481, 0.25, 0.5768], ["O", "8d", 0.21, 0.5403, 0.7094]], "relaxed_in": "r²SCAN", "starting_structure": "a measured one from the Crystallography Open Database"}, "ground_state": {"method": "r²SCAN", "program": "dft", "energy_above_hull_meV_per_atom": 0, "magnetic_order": "none"}, "notes_on_the_results": {"notes": ["As the potential relaxes it in this supercell, without DFT, the vacancy is lowest at O2. It is 0.01 eV higher at O1.", "The barrier isn't corrected for the strain between the defect and its periodic copies, which is often worth 0.1 eV. The potential's correction, from a cell of 320 atoms (15.3 Å), wasn't applied, since its energies, on structures that it relaxed and DFT didn't, shift there against each other by up to 0.14 eV, which for an anion's vacancy may come from a change of its charge in the potential, and not from strain. By a sum over point charges, the charge's interaction with its copies makes the barrier too high by about 0.5 eV divided by the static permittivity, which wasn't calculated.", "On the potential's vacancy and saddle, r²SCAN found forces of 0.08 eV/Å (rms). Relaxing them in r²SCAN moved atoms by up to 0.04 Å. That took 1 step for the vacancy and 1 step for the saddle.", "The easiest path, which crosses the crystal along a, takes 0.40 eV, by a calculation that rests partly on structures which only the potential relaxed.", "In the supercell the potential has 0.56 eV for the saddle that limits its own easiest path, and on the same structures, with no atom moved, a second potential, PET-OMat, has 0.52 eV.", "The search follows a limited number of forms and hops, and can miss a lower path. Of 13 candidate hops, 8 were followed to a saddle."]}, "run_times": {"this_property": ["The learned potential PET-MAD, relaxations and nudged elastic bands for a vacancy's hops (79 atoms, at least 8 paths, minima and saddles relaxed again with 319 atoms): 37 min on 16 vCPUs (AMD EPYC).", "The learned potential PET-MAD, finite-difference Hessian to precondition DFT's steps, 5 runs (79 atoms): 57 s to 1.8 min each on 4 vCPUs, summing to 7.4 min.", "r²SCAN single point, 10 runs (79 atoms, 1 k-point, charged cell): 53 to 86 s each on 4 vCPUs (Intel Xeon), summing to 12 min.", "Together these used 11 vCPU-hours."]}}